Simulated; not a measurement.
{"formula": "Mg3CdSe4", "space_group": "P-43m", "property": "electronic permittivity and Born charges", "method": {"name": "HSE06 perturbation theory, with the ions held, on the structure from r²SCAN+rVV10", "program": "dft", "known_error": "In our tests of HSE06 on 19 crystals without moments, the electronic permittivity was typically 2% from the measured one, and at worst 35% too low."}, "notes": ["The indices and the reflectance, at normal incidence, hold well below the gap and above the vibrations, and the polarisability is by Clausius and Mossotti's relation.", "Tensors have x along a and y in the plane of a and b, and a Born tensor is that of the atom at its site's listed position, with a row for each direction of the field.", "The structure's stability wasn't tested in HSE06.", "The remaining notes are on the crystal's structure and ground state.", "The gap in r²SCAN+rVV10 is typically 20 to 30% too narrow, by our tests."], "structure": {"cell": {"a": 5.97}, "sites": [["Mg", "3c", 0, 0.5, 0.5], ["Cd", "1a", 0, 0, 0], ["Se", "4e", 0.2556, 0.2556, 0.2556]], "relaxed_in": "r²SCAN+rVV10", "starting_structure": "a calculated one, made by putting other elements into a structure from the Materials Project or the Crystallography Open Database and relaxing it with the learned potential PET-OMat"}, "values": {"electronic_permittivity": 4.64, "refractive_index": 2.15, "principal_refractive_indices": [2.154, 2.154, 2.154], "birefringence": 0.0, "reflectance_below_the_gap": 0.134, "electronic_polarisability_Å3_per_formula_unit": 27.9, "electronic_permittivity_tensor": [[4.64, 0, 0], [0, 4.64, 0], [0, 0, 4.64]], "born_charges_e": [{"site": "Mg", "mean": 1.87, "tensor": [[1.76, 0, 0], [0, 1.93, 0], [0, 0, 1.93]]}, {"site": "Cd", "mean": 2.12}, {"site": "Se", "mean": -1.93, "tensor": [[-1.93, -0.05, -0.05], [-0.05, -1.93, -0.05], [-0.05, -0.05, -1.93]]}]}, "ground_state": {"method": "r²SCAN+rVV10", "program": "dft", "energy_above_hull_meV_per_atom": 19, "magnetic_order": "none"}, "run_times": {"this_property": ["HSE06 single point (8 atoms, 3×3×3 k-mesh): 13 s on 16 vCPUs (AMD EPYC).", "HSE06 DFPT permittivity and Born charges with their ground state (8 atoms, 3×3×3 k-mesh, 4×4×4 k-mesh for the field's response in a reduced basis, 8×8×8 k-mesh for the sum of the electric susceptibility, 2×2×2 k-mesh for the exact exchange in that response): 6.7 min on 16 vCPUs (AMD EPYC).", "Together these used 1.8 vCPU-hours."]}}